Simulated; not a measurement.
{"formula": "Bi3O4Cl", "space_group": "C2/c", "property": "Seebeck coefficient against doping and temperature", "of": {"carriers": "electrons"}, "method": {"name": "Boltzmann equation at a constant relaxation time, on r²SCAN's bands with spin–orbit coupling", "program": "The DFT code and BoltzTraP2 26.3.1", "known_error": "In our only tests with gaps over 1 eV in r²SCAN, on three oxides and TiCoSb, whose gaps reach 2.2 eV, it fell short of all 14 measured coefficients, typically by a third. Our checks add no k-points between the lines that a note describes, so a value can occasionally be off by several times what they show, above all where many bands cross near an edge, as in a supercell."}, "notes": ["Each mass is that of one parabolic band with as many electrons and the same conductivity or Seebeck coefficient.", "The values without an axis are for grains of all orientations side by side. In so low a symmetry the axes are the conductivity's principal ones, which are found anew at each doping and temperature.", "While one sign of carrier conducts, the coefficient depends on how the relaxation time changes with energy, and not on its length. The second set of values has scattering in proportion to the density of states, which in doped crystals missed measurements by more, nearly always falling short, and sometimes had the wrong sign.", "The highest power factor is sought among the dopings of 10¹⁷ to 10²¹ per cm³ that give the coefficient the carriers' own sign, and leave the Fermi level within 0.5 eV of the gap.", "Doping only moves the Fermi level in the static crystal's bands, which is crude at 10²¹ per cm³. Phonon drag and polarons are left out, and whether the crystal can be so doped or so heated isn't calculated.", "The remaining notes are on the crystal's structure and ground state.", "With spin–orbit coupling a gap in r²SCAN is usually too narrow, so it needn't be nearer the real one than the gap without."], "values": {"net_doping_per_cm3": [1e+18, 1e+19, 1e+20, 1e+21], "seebeck_coefficient_microvolt_per_K": {"300 K": [-438, -251, -104, -33], "600 K": [-556, -360, -180, -66], "900 K": [-632, -434, -245, -100]}, "seebeck_coefficient_with_scattering_by_density_of_states_microvolt_per_K": {"300 K": [-342, -155, -37, 48], "600 K": [-461, -266, -95, 28], "900 K": [-539, -342, -154, -6]}, "seebeck_coefficient_by_axis_microvolt_per_K": {"best conducting": {"300 K": [-434, -248, -110, -25], "600 K": [-559, -364, -185, -56], "900 K": [-631, -433, -243, -88]}, "second": {"300 K": [-442, -256, -112, -23], "600 K": [-563, -367, -186, -59], "900 K": [-636, -438, -248, -98]}, "third": {"300 K": [-437, -248, -82, -83], "600 K": [-539, -343, -160, -106], "900 K": [-627, -430, -244, -131]}}, "conductivity_over_relaxation_time_1e18_per_ohm_m_s": {"300 K": [0.052, 0.5, 3.9, 15], "600 K": [0.034, 0.34, 2.9, 13], "900 K": [0.022, 0.22, 2.0, 11]}, "conductivity_over_relaxation_time_by_axis_1e18_per_ohm_m_s": {"best conducting": {"300 K": [0.065, 0.62, 4.8, 20], "600 K": [0.043, 0.42, 3.6, 17], "900 K": [0.028, 0.27, 2.5, 14]}, "second": {"300 K": [0.054, 0.52, 4.2, 17], "600 K": [0.037, 0.37, 3.2, 15], "900 K": [0.024, 0.24, 2.2, 13]}, "third": {"300 K": [0.037, 0.36, 2.7, 6.3], "600 K": [0.023, 0.22, 1.8, 6.9], "900 K": [0.014, 0.13, 1.2, 6.6]}}, "fermi_level_above_the_conduction_band_bottom_eV": {"300 K": [-0.06, 0.0, 0.1, 0.28], "600 K": [-0.2, -0.08, 0.05, 0.25], "900 K": [-0.38, -0.2, -0.02, 0.21]}, "conductivity_mass_in_electron_masses": {"300 K": [0.54, 0.56, 0.72, 1.9], "600 K": [0.82, 0.84, 0.98, 2.2], "900 K": [1.3, 1.3, 1.4, 2.5]}, "seebeck_mass_in_electron_masses": {"300 K": [0.65, 0.68, 0.81, 1.1], "600 K": [0.81, 0.82, 0.87, 1.1], "900 K": [0.97, 0.98, 1.0, 1.2]}, "highest_power_factor_over_relaxation_time_1e10_W_per_m_K2_s": {"300 K": 4.5, "600 K": 9.4, "900 K": 14}, "doping_at_that_power_factor_per_cm3": {"300 K": 6e+19, "600 K": 1e+20, "900 K": 3e+20}, "seebeck_coefficient_at_that_power_factor_microvolt_per_K": {"300 K": -136, "600 K": -164, "900 K": -168}, "gap_of_these_bands_eV": 2.75}, "structure": {"cell": {"a": 19.452, "b": 5.692, "c": 5.73, "beta": 105.69}, "sites": [["Bi", "4e", 0, 0.704, 0.25], ["Bi", "8f", 0.1455, 0.2051, 0.4365], ["O", "8f", 0.0648, 0.4312, 0.4829], ["O", "8f", 0.0927, 0.039, 0.1082], ["Cl", "4c", 0.25, 0.25, 0]], "relaxed_in": "r²SCAN", "starting_structure": "a measured one from the Crystallography Open Database"}, "ground_state": {"method": "r²SCAN", "program": "dft", "energy_above_hull_meV_per_atom": 2, "magnetic_order": "none"}, "notes_on_the_results": {"notes": ["The bands have a gap of 2.75 eV, against a gap of 3.00 eV without spin–orbit coupling.", "Within 0.3 eV of their bottom, the conduction bands have minima at the zone-boundary point k = (1, 0, 0) (one valley) and at Γ (one valley, 0.05 eV higher). Here k is in the reciprocal axes of the conventional cell. Valleys with a barrier of under 15 meV between them count as one. Where two bands cross, the interpolation can make the crossing look like a valley.", "The sums count the calculated bands' states within 1.2 eV of the band edges, with BoltzTraP2's limit on the Fermi function's argument (fd._FD_XMAX) set to 60. For the second set, our script finds the mean squared velocity at each energy in bins of 0.005 meV, on up to eight randomly shifted k-meshes.", "BoltzTraP2 interpolated the bands from 662 k-points that symmetry leaves distinct, and misses further points near the edges by about 1 meV. The crystal's lattice planes lie up to 9.4 Å apart, so each k-point near a band edge was put on a line of 16 across the zone, at right angles to those planes. As a check, the sums were repeated with lines of half as many, and with a Fourier series that is smoother from one line to the next, each time with other random shifts. That changes the given tables of Seebeck coefficients and conductivities by 1% or less, with a coefficient's size taken as at least 86 μV/K and at most 500.", "The remaining notes are on the crystal's structure and ground state.", "Without spin–orbit coupling, a wide gap in r²SCAN of an oxide of Bi is typically within about 10% of the measured edge of absorption."]}, "run_times": {"this_property": ["r²SCAN+SOC single point with band energies, 3 runs (16 atoms, 36 k-points): from 22 s (bands at 41 k-points) to 45 s (bands at 83 k-points) on 16 vCPUs (AMD EPYC), summing to 89 s.", "r²SCAN+SOC single point with band energies, 3 runs (16 atoms, 36 k-points): from 79 s to 90 s (both of those: bands at 183 k-points) on 16 vCPUs (Intel Xeon), summing to 4.2 min.", "BoltzTraP2, band interpolation and Boltzmann transport, 3 runs (16 atoms, 12 bands): from 14 s (336 irreducible k-points) to 20 s (662 irreducible k-points) on 4 vCPUs (AMD EPYC), summing to 53 s.", "BoltzTraP2, band interpolation and search for valleys (16 atoms, 12 bands, 120 irreducible k-points): 3 s on 4 vCPUs (AMD EPYC).", "Together these used 95 vCPU-minutes."]}}